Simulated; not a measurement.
{"formula": "Ca2AgWO6", "space_group": "P2_1/c", "property": "Bader charges", "method": {"name": "r²SCAN, with Bader's analysis of the density", "program": "our DFT code", "known_error": "In our tests on over 100 crystals, our DFT code's and VASP's mean charges of an element differed by 0.01 e in the median, and by about 0.3 e at most, in perchlorates, where our DFT code's match a calculation with all the electrons."}, "notes": ["A Bader charge is not an oxidation state: in a salt it's usually smaller, and in an alloy it also counts how the atoms share the space.", "Our own script averages the atoms' charges, and gives any maximum of the density on a bond between two like atoms of a non-metal or metalloid to those atoms.", "The values leave out spin–orbit coupling.", "The remaining notes are on the crystal's structure and ground state.", "r²SCAN can choose the wrong magnetic order, or give one to a crystal that really has none."], "caution": "The crystal's structure or ground state is in some doubt; see the notes after the results.", "values": {"mean_charges_e": {"Ag": 1.01, "Ca": 1.62, "W": 3.1, "O": -1.22}, "mean_basin_volumes_Å3": {"Ag": 14.9, "Ca": 11.6, "W": 8.6, "O": 13.1}}, "structure": {"cell": {"a": 5.573, "b": 5.919, "c": 9.352, "beta": 125.61}, "sites": [["Ag", "2a", 0, 0, 0], ["Ca", "4e", 0.2324, 0.0663, 0.7465], ["W", "2d", 0.5, 0, 0.5], ["O", "4e", 0.1633, 0.1629, 0.4503], ["O", "4e", 0.2802, 0.7258, 0.4327], ["O", "4e", 0.3761, 0.0532, 0.2604]], "relaxed_in": "r²SCAN", "starting_structure": "a calculated one from the Materials Project"}, "ground_state": {"method": "r²SCAN", "program": "our DFT code", "energy_above_hull_meV_per_atom": 77, "magnetic_order": "antiferromagnetic"}, "notes_on_the_results": {"notes": ["The remaining notes are on the crystal's structure and ground state.", "Learned potentials relaxed some other structures of this formula and put them higher, and DFT didn't calculate them, so one may still be lower.", "Without a U, the gap in r²SCAN of a compound with moments on an open d shell can be several times too narrow."]}, "run_times": {"this_property": ["Our DFT code, r²SCAN single point with Bader charges (40 atoms, 200 k-points, spin-polarised): 2.6 min on 16 vCPUs (AMD EPYC)."]}}